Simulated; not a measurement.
{"formula": "Cs2PtI2Cl4", "space_group": "I4/mmm", "property": "spin–orbit splittings at the band edges", "method": {"name": "r²SCAN with spin–orbit coupling", "program": "dft", "known_error": "In our tests on 11 semiconductors with no atom heavier than tellurium, r²SCAN's split-off energies were typically 5% under the measured ones (in Carrier and Wei, arXiv:cond-mat/0403409), while its gaps are usually too narrow, and its spin splittings have had only one test against measurement (Sakano et al., arXiv:1205.3005)."}, "notes": ["The bands, and so the gap, were made self-consistent with spin–orbit coupling, with no atom moved.", "The crystal has an inversion, which with time reversal keeps every level twofold, so no band's spins are split.", "The ground state's gap with the coupling is from another run, whose band edges were sought in another way.", "Coordinates of k are in the reciprocal axes of the conventional cell.", "The remaining notes are on the crystal's structure and ground state.", "The ground state's two gaps alone don't show whether spin–orbit coupling has inverted the bands.", "With spin–orbit coupling a gap in r²SCAN+rVV10 is usually too narrow, unless the bands are inverted, so it needn't be nearer the real one than the gap without."], "caution": "Some of these results are doubtful; see the notes after them.", "values": {"r²SCAN_gap_without_the_coupling_eV": 0.32, "r²SCAN_gap_with_the_coupling_eV": 0.12, "valence_top_at": "Γ", "conduction_bottom_at": "zone-boundary point k = (0, 0, 1)", "valence_spin_splitting_meV": 0, "valence_spin_splitting_coefficient_α_eV_Å": 0, "conduction_spin_splitting_meV": 0, "conduction_spin_splitting_coefficient_α_eV_Å": 0}, "structure": {"cell": {"a": 8.085, "c": 8.795}, "sites": [["Cs", "4d", 0, 0.5, 0.25], ["Pt", "2a", 0, 0, 0], ["I", "4e", 0, 0, 0.3342], ["Cl", "8h", 0.2028, 0.2028, 0]], "relaxed_in": "r²SCAN+rVV10", "starting_structure": "a calculated one, made by putting other elements into a structure from the Materials Project or the Crystallography Open Database and relaxing it with the learned potential PET-OMat"}, "ground_state": {"method": "r²SCAN+rVV10", "program": "dft", "energy_above_hull_meV_per_atom": 30, "magnetic_order": "none"}, "notes_on_the_results": {"notes": ["In so narrow a gap the coupling may have inverted the bands, which this calculation doesn't check.", "Without the coupling, neither edge is a threefold level that lies clear of the other bands, so no split-off energy is given.", "The remaining notes are on the crystal's structure and ground state.", "Started from a learned potential's guess instead, DFT relaxes the crystal into another form, with space group I4/mmm and 32.32 Å³ per atom, which is 22 meV per atom lower, and which the energy above the hull doesn't count.", "In r²SCAN+rVV10, a gap as narrow as this crystal's is often half the real one, or less."]}, "run_times": {"this_property": ["r²SCAN single point, 2 runs (9 atoms): 6 s (5×5×5 k-mesh) and 14 s (32 k-points) on 4 vCPUs.", "r²SCAN single point with band energies, 2 runs (9 atoms, 5×5×5 k-mesh): 6 s (bands at 12 k-points) and 11 s (bands at 58 k-points) on 4 vCPUs (AMD EPYC).", "r²SCAN+SOC single point with band energies (9 atoms, 75 k-points, with a search for the band edges over many further k-points): 10 s on 16 vCPUs (AMD EPYC).", "Together these used 5.1 vCPU-minutes."]}}